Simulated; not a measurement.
{"formula": "Sr2GeSe4", "space_group": "P2_1", "property": "dielectric response", "method": {"name": "r²SCAN perturbation theory for the field, and r²SCAN+rVV10 finite displacements for the vibrations, at 0 K", "program": "dft", "known_error": "In our tests against measurements, in r²SCAN, electronic permittivities of main-group and closed-shell compounds were typically 4% too high (65 crystals), and static ones under 20 were 4% off (85, mostly measured at room temperature)."}, "notes": ["The indices and the reflectance, at normal incidence, hold well below the gap and above the vibrations, and the polarisability is by Clausius and Mossotti's relation. A single permittivity is a mean over directions, and the single index and the reflectance follow from the mean electronic permittivity. The principal indices are listed lowest first, and the birefringence is their spread.", "Tensors have x along a and y in the plane of a and b, and a Born tensor is that of the atom at its site's listed position, with a row for each direction of the field. An element's sites are numbered in the structure's order.", "The listed frequencies are harmonic, at Γ and transverse, with each degenerate set given once. Stability away from Γ wasn't calculated.", "The static permittivity is for a cell that keeps its shape, so it leaves out any part from a piezoelectric strain.", "The remaining notes are on the crystal's structure and ground state.", "The gap in r²SCAN+rVV10 is typically 20 to 30% too narrow, by our tests."], "structure": {"cell": {"a": 6.966, "b": 7.119, "c": 8.424, "beta": 107.99}, "sites": [["Sr", "2a", 0.2237, 0, 0.0549], ["Sr", "2a", 0.2555, 0.0113, 0.5646], ["Ge", "2a", 0.2275, 0.4688, 0.8034], ["Se", "2a", 0.0204, 0.7307, 0.2648], ["Se", "2a", 0.0243, 0.739, 0.7488], ["Se", "2a", 0.4112, 0.4251, 0.0855], ["Se", "2a", 0.4198, 0.4398, 0.6189]], "relaxed_in": "r²SCAN+rVV10", "starting_structure": "a calculated one from the Open Quantum Materials Database"}, "values": {"static_permittivity": 11.3, "electronic_permittivity": 5.4, "ionic_permittivity": 5.88, "refractive_index": 2.32, "principal_refractive_indices": [2.304, 2.322, 2.345], "birefringence": 0.041, "reflectance_below_the_gap": 0.159, "electronic_polarisability_Å3_per_formula_unit": 28.2, "static_permittivity_tensor": [[10.7, 0, 0.5], [0, 12.8, 0], [0.5, 0, 10.4]], "electronic_permittivity_tensor": [[5.38, 0, 0.03], [0, 5.5, 0], [0.03, 0, 5.32]], "born_charges_e": [{"site": "Sr1", "mean": 2.36, "tensor": [[2.71, -0.02, -0.3], [0.06, 2.36, 0], [-0.01, -0.14, 2.0]]}, {"site": "Sr2", "mean": 2.75, "tensor": [[2.52, -0.13, 0.22], [0.08, 2.51, 0.1], [-0.05, 0.08, 3.21]]}, {"site": "Ge", "mean": 2.4, "tensor": [[2.4, -0.07, -0.14], [0.01, 2.21, -0.13], [-0.11, -0.05, 2.59]]}, {"site": "Se1", "mean": -1.76, "tensor": [[-1.7, -0.1, -0.03], [0.09, -2.04, 0.04], [0.03, -0.02, -1.54]]}, {"site": "Se2", "mean": -1.74, "tensor": [[-1.62, -0.04, -0.03], [0.06, -2.04, 0.06], [-0.07, -0.08, -1.57]]}, {"site": "Se3", "mean": -1.94, "tensor": [[-1.68, -0.18, -0.44], [-0.14, -1.49, 0.17], [-0.57, 0.12, -2.64]]}, {"site": "Se4", "mean": -2.07, "tensor": [[-2.64, -0.18, 0.71], [-0.14, -1.52, -0.14], [0.77, -0.16, -2.05]]}], "infrared_active_frequencies_cm-1": [55, 58, 59, 63, 65, 66, 74, 76, 76, 85, 93, 94, 96, 96, 101, 105, 107, 110, 112, 116, 119, 121, 131, 132, 133, 136, 138, 154, 155, 170, 171, 217, 218, 274, 276, 279, 280, 294, 296], "permittivity_that_each_adds": [0.73, 0.32, 0.16, 0.17, 0.02, 0.01, 0.22, 0.2, 0.04, 0.0, 0.02, 0.08, 0.19, 0.01, 0.02, 0.07, 0.01, 0.03, 0.44, 0.7, 0.06, 0.13, 0.58, 0.36, 0.01, 0.51, 0.01, 0.01, 0.11, 0.0, 0.09, 0.0, 0.05, 0.13, 0.06, 0.01, 0.22, 0.01, 0.1], "other_optical_frequencies_cm-1": [], "highest_polar_longitudinal_frequency_cm-1": 308}, "ground_state": {"method": "r²SCAN+rVV10", "program": "dft", "energy_above_hull_meV_per_atom": 7, "magnetic_order": "none"}, "notes_on_the_results": {"notes": ["Of the 5.88 that the ions add to the mean permittivity, 0.73 comes from the vibration at 55 cm⁻¹ (kinetic energy 62% Se and 35% Sr), 0.70 from that at 116 cm⁻¹ (46% Sr, 44% Se and 10% Ge) and 0.58 from that at 131 cm⁻¹ (54% Sr and 43% Se). The polar vibrations' mean frequency, weighted by what each adds and taken over inverse squares, is 88 cm⁻¹.", "The lowest optical vibration's kinetic energy is 62% Se and 35% Sr, and the highest one's 61% Ge and 37% Se.", "The remaining notes are on the crystal's structure and ground state.", "The crystal lies 7 meV per atom above another structure of this formula, a measured one (COD 1536638) in space group Ama2."]}, "run_times": {"this_property": ["r²SCAN+rVV10 finite-difference Γ-point phonons with their ground state (14 atoms, 40 k-points): 5.2 min on 16 vCPUs (Intel Xeon).", "r²SCAN DFPT permittivity and Born charges with their ground state (14 atoms, 40 k-points, further k-points of its own for the field's response): 54 s on 16 vCPUs (AMD EPYC).", "Together these used 97 vCPU-minutes."]}}